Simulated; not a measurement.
{"step": "MoBr4* → MoBr3* + Br*", "covered_by": "CO*, 12 in the cell, or 10.7 a nm²", "face": "Mo(110)", "about": "Part of a network of reactions for the thermal atomic layer deposition of Mo on itself. The slab was cut from the crystal at rev-vdW-DF2's lattice (a = 3.149 Å), and is 6.7 Å thick, with its lowest 50% of atoms held. In rev-vdW-DF2's tests of this slab with Cl, CO and an adatom, a finer k-mesh than the energies' moved an energy of adsorption by up to 0.03 eV (1.5%), a wider cell (where the site was the same) by 0.02 eV (0.8%), and more held layers by 0.02 eV (0.9%), where the percentages are of those energies' mean size. ", "method": "Plane-wave PAW DFT in our DFT code. rev-vdW-DF2 made the structures and vibrations, from starts that learned potentials proposed, and r²SCAN+rVV10, optB88-vdW and RPBE are single points on those structures. optB88-vdW is close kin to rev-vdW-DF2, so their agreement shows little. RPBE has no dispersion, so it binds large fragments too weakly, to the slab and to each other. A star marks what is adsorbed. Energies are electronic, with no zero-point energy unless they say so. PET-MAD ran with D3 dispersion. The slab is Mo64, with its lowest 32 atoms held, in a cell of 1.12 nm² by 25 Å, with a dipole correction. Its k-mesh is 2×2 shifted for structures and 3×3 for energies, which are extrapolated from a Gaussian smearing of 0.2 eV. Each energy had a search for lower electronic states. rev-vdW-DF2's also tested for a magnet, and the other methods have spin only where it found one. In a bond or a structure the slab's atoms are marked (s) and the layer's (l), and z is from the slab's highest atom under the layer alone. Atoms count as bonded within 1.22 times the sum of their covalent radii plus 0.1 Å, and hollows of different stacking aren't told apart. Wavenumbers are with the slab held still, so by the reduced mass the stretch of a bond to one of its atoms is too low, by up to about half where that atom is much the lighter. The layer is held still too, so the stretch of a heavy atom's bond to one of its light atoms can be several times too low. The layer's copies are spectators, and whatever the equation names is added to them. Every structure has that same count, which stay whole on the slab but are arranged anew, and its energy is taken against the layer alone, as its own search arranged it, which needn't be the lowest way. What is added can squeeze the spectators into the rest of a small cell, which can cost more than on a wide face at this coverage. Only a metal atom that is added, bare or in a complex, may bond to spectators, and not if one of its ligands is their like. Any other bond to one counts as another species, and so as another step. Whether such a layer would form, or last at a process's temperature, isn't tested here. Each reactant and product is at its lowest found, in a cell of its own with the whole layer. But MoBr4* was sought by landing the free molecule, so a lower form may lie behind a barrier. A path may pass through such a form, and the values still count from the given one.", "the_layer_alone_in_rev-vdW-DF2": {"copies_by_their_bonds": {"C to 1 Mo": 8, "C to 3 Mo": 4}}, "search": "The learned potential PET-MAD began 18 scans and 40 guesses with the bonds half made, tried tops in 112 further arrangements of the spectators, and refined the lowest. DFT tried 3 of its lowest paths, and a lower one may exist. Moves between sites, of the spectators too, are taken to be faster than the step.", "known_errors": ["Against 15 barriers of small molecules on Ru, Rh, Ir and NiAl, derived from measurements (three are those of functionals that match molecular beams, one of them RPBE), the mean absolute error was 0.41 eV (46% of the mean size) in rev-vdW-DF2, 0.50 (55%) in r²SCAN+rVV10, 0.35 (39%) in optB88-vdW and 0.16 (18%) in RPBE. On average rev-vdW-DF2 put the 7 from the gas 0.56 eV (77%) too low, the 5 splittings on the surface 0.29 eV (31%) too low and the 3 recombinations 0.28 eV (22%) too high. In rev-vdW-DF2, 29 differences between them of over 0.2 eV (0.87 on average) were 58% off, and 86% had the right sign. So rev-vdW-DF2 missed our pass mark (0.2 eV and 25%, with differences under 50% off and 85% right in sign). RPBE met it. Trends between faces are barely tested. No measured case had a halogen, a precursor or a large ligand, or was on Mo or a silicide.", "In all 26 whole reactions that were checked against tabulated enthalpies (of metal halides, carbonyls and RuO₄), all four methods put the way from the gaseous precursor to the film too far uphill, by a mean 1.6 to 1.9 eV a molecule (47% to 57% of the mean size). Their spread doesn't show this error, and how it's shared among the steps is unknown.", "That check is of clean faces. Among spectators only two values were checked, water's binding among O on Ru and CO's barrier to burning among O on Rh (with 0.44 of a layer, against the measured 0.5), and the mean absolute error was 0.18 eV (20% of the mean size) in rev-vdW-DF2, 0.33 (37%) in r²SCAN+rVV10, 0.18 (21%) in optB88-vdW and 0.27 (30%) in RPBE. These are too few for a pass.", "A lower arrangement may exist. A fragment that is no step's reactant has seldom had such a start.", "Of 161 random states and tops on covered faces, a search twice as long from another seed found one lower by over 0.1 eV for 29 (18%), by 1.12 eV at most, and only a higher one for 25. It found one for 1 of the 2 that had none.", "In 14 random cases with no spin in the narrower cells, VASP's r²SCAN+rVV10 gave the saddles' heights over their two ends within 0.008 eV of this program's on average (1.0% of their mean size), and 0.04 eV at worst."], "outcome": "The top is a saddle that was converged on DFT's forces, with a negative curvature along its mode. DFT relaxations from its two sides gave the structures before and after it. Those could stop at 0.05 eV/Å, so either may be a shelf and no true minimum.", "top_above_the_reactants_eV": {"covered": {"rev-vdW-DF2": 0.33, "r²SCAN+rVV10": 0.41, "optB88-vdW": 0.38, "RPBE": 0.36, "range": "0.08 eV, 22% of their mean size (0.08 eV without RPBE)"}}, "top_above_the_free_molecule_eV": {"covered": {"rev-vdW-DF2": -1.54, "r²SCAN+rVV10": -1.38, "optB88-vdW": -1.42, "RPBE": 1.08, "range": "2.62 eV, 193% of their mean size (0.16 eV without RPBE)", "signs": "differ, but only by RPBE's"}}, "rates": {"about": "By transition-state theory, at kT/h over the highest in free energy of the top and the two sides, with no tunnelling, diffusion or count of equivalent paths. Where two fragments meet, a constant is per site, and is to be multiplied by both coverages. The adsorbate's atoms vibrate harmonically on a rigid slab, with imaginary modes and those under 50 cm⁻¹ raised to that, which understates the entropy of what is loosely bound. They leave out the layer's own vibrations and the entropy of its arrangements. The products apart have no energy here, so no rise to them is counted.", "°C": [200, 300, 400], "forward": {"rev-vdW-DF2_zero_point_change_to_the_top_eV": 0.0, "rev-vdW-DF2_prefactor_over_the_top_at_300_°C_per_s": "1.8e+12", "log10_rate_constant_per_s": {"rev-vdW-DF2": [8.8, 9.4, 9.9], "r²SCAN+rVV10": [8.0, 8.7, 9.3], "optB88-vdW": [8.2, 9.0, 9.5], "RPBE": [8.5, 9.2, 9.6], "range": [0.8, 0.7, 0.6], "range_without_RPBE": [0.8, 0.7, 0.6]}}, "from_the_gas": {"about": "Of an ideal gas that is trapped at every collision, and then either leaves or takes this step, on 15 sites a nm². It assumes a free way to where the path begins, which may be a ready hole in the layer, so the real chance may be orders of magnitude lower.", "collisions_per_site_and_s_at_10_Pa": [4000.0, 3600.0, 3300.0], "log10_chance_per_collision_if_the_way_in_is_free": {"rev-vdW-DF2": [0.0, 0.0, 0.0], "r²SCAN+rVV10": [0.0, 0.0, 0.0], "optB88-vdW": [0.0, 0.0, 0.0], "RPBE": [-19.3, -17.1, -15.5], "range": [19.3, 17.1, 15.5], "range_without_RPBE": [0.0, 0.0, 0.0]}}}, "in_rev-vdW-DF2": {"apart": {"MoBr4*": "Br to 3 Mo; Mo to a spectator's O (×2)"}, "along_the_path": {"before": {"eV_against_the_top_on_the_structures_mesh": -0.14, "parting_Mo1–Br2_Å": 3.09, "bonded": "Br to 3 Mo; Mo to a spectator's O (×2)"}, "top": {"eV_against_the_top_on_the_structures_mesh": 0.0, "parting_Mo1–Br2_Å": 3.48, "bonded": "Br to 3 Mo; Mo to a spectator's O (×2)"}, "after": {"eV_against_the_top_on_the_structures_mesh": -0.54, "parting_Mo1–Br2_Å": 4.23, "bonded": "Br to 3 Mo; Mo to a spectator's O (×3)"}}, "at_the_top": {"bonds_to_the_slab_Å": {"Br2–Mo(s)": [2.61, 2.65, 2.67]}, "own_bonds_Å": {"Mo1–Br3": 2.43, "Mo1–Br4": 2.38, "Mo1–Br5": 2.41}, "bader_charge_e": 0.65, "bader_charges_e": {"Mo1": 1.86, "Br2": -0.39, "Br3": -0.31, "Br4": -0.23, "Br5": -0.28}, "work_function_eV": {"the_layer_alone": 6.63, "with_it": 5.92}, "wavenumbers_cm-1": "24i 44 50 75 76 89 91 114 127 135 180 183 282 290 312", "to_the_nearest_spectators_Å": ["Mo1–O(l) 1.94", "Mo1–O(l) 1.98", "Mo1–O(l) 2.94"], "structure_Å": "Mo1 0.00 0.00 4.16; Br2 0.43 2.69 2.00; Br3 1.93 0.16 5.62; Br4 -1.15 -1.62 5.47; Br5 -1.00 2.01 5.03; Mo(s) -1.01 1.67 -0.01; Mo(s) 1.78 1.58 0.00; Mo(s) 0.82 4.22 -0.08; O(l) -1.21 -0.03 2.65; O(l) 1.32 -0.13 2.69; O(l) 0.14 -2.65 2.89"}}, "notes": ["MoBr4* is bound differently on the clean face (Mo to 3 Mo; Br to 3 Mo (×3); Br to 2 Mo), so the two faces' values are of unlike states.", "The clean face's top is no saddle.", "The two faces' tops are bound in unlike ways, so their difference includes a change of path.", "In RPBE the reactant lies above the free molecule at this structure, so barriers and rates from that state mean little there."], "doubts": ["The barrier to getting through the layer from the gas has no estimate here, and may be what limits this step.", "Some of these results are doubtful; see the notes after them."], "notes_on_the_results": {"doubts": ["On PET-MAD 7 of 56 starts of MoBr4* broke up, so it may split where it reaches the slab, as most of those starts put it in a ready hole in the layer. Its state is only the lowest that stayed whole.", "In MoBr4* one Mo–Br bond is 3.10 Å, against another's 2.37, so that ligand has nearly left.", "In rev-vdW-DF2 4 of 6 starts of MoBr4* on the clean face didn't stay as they were. The lowest of those became Mo* + 4 Br*, 1.16 eV below the given state, which may be short-lived.", "On PET-MAD 110 of 112 starts of MoBr4* on the clean face broke up, so it may split as it lands. Its state is only the lowest that stayed whole."]}, "run_times": ["a search for a fragment's layers with the learned potential PET-MAD (104 atoms): 2,762 s on 16 vCPUs (AMD EPYC).", "anneals by molecular dynamics, and relaxations with a learned potential, and not DFT (88 atoms): 91 s on one shared H100.", "relaxations with a learned potential, and not DFT (88 atoms): 1 s on one shared H100.", "rev-vdW-DF2 relaxation of a slab in our DFT code, 4 runs (88 atoms): 81 to 189 s each on 16 vCPUs (AMD EPYC).", "rev-vdW-DF2 single point on a slab in our DFT code, with a search for lower electronic states, 4 runs (88 to 93 atoms): 43 to 899 s each on 16 vCPUs (AMD EPYC, Intel Xeon).", "a search for a fragment's poses with the learned potential PET-MAD (69 atoms): 486 s on 16 vCPUs (AMD EPYC).", "a search for a step's saddles with the learned potential PET-MAD, 2 runs (69 to 93 atoms): 613 to 1,444 s each on 16 vCPUs (AMD EPYC).", "a search for a fragment's poses among spectators with the learned potential PET-MAD (93 atoms): 1,133 s on 16 vCPUs (Intel Xeon).", "rev-vdW-DF2 search for a saddle and its ends in our DFT code, with the learned potential PET-MAD choosing the steps (93 atoms): 2,926 s on 16 vCPUs (Intel Xeon).", "r²SCAN+rVV10 single point on a slab in our DFT code, with a search for lower electronic states, 2 runs (88 to 93 atoms): 214 to 601 s each on 16 vCPUs (AMD EPYC, Intel Xeon).", "optB88-vdW single point on a slab in our DFT code, with a search for lower electronic states, 2 runs (88 to 93 atoms): 65 s each on 16 vCPUs (AMD EPYC).", "RPBE single point on a slab in our DFT code, with a search for lower electronic states, 2 runs (88 to 93 atoms): 53 to 56 s each on 16 vCPUs (AMD EPYC).", "rev-vdW-DF2 force constants of an adsorbate by finite differences in our DFT code (93 atoms): 1,162 s on 16 vCPUs (Intel Xeon)."]}